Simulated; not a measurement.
{"property": "binding energies and charge levels of a defect pair", "host": "silicon", "formula": "Si", "space_group": "Fd-3m", "defect": "Sn on a site of Si next to an interstitial O", "symbol": "Sn_Si–O_i", "method": "The defects' values and the gaps are calculated by DFT, and not measured. The main ones are the hybrid HSE06's, with r²SCAN's beside them where those were obtained. The program is the DFT code, a plane-wave PAW code, at 420 eV, with one mean-value k-point in each supercell. In every functional the cell is held at r²SCAN's lattice, and the host's sites and the distances between them are r²SCAN's. At each charge r²SCAN relaxed many starts in the small cell (sites, bonds made or broken, spins and random moves), and the best of those in the main cell. HSE06 then relaxed the best few at the charges that might be stable, with further starts where a carrier might settle on one atom. In the main cell the lowest states' energies add r²SCAN's change from that k-point to a 2×2×2 mesh. Charged cells have Kumagai and Oba's correction (Phys. Rev. B 89, 195205), by our own code, with the static permittivity. Band edges are the perfect crystal's in the same functional, a hybrid's from a coarse mesh plus r²SCAN's change to a fine one, and they aren't shifted to the measured gap. As a check of the size, r²SCAN's lowest structures were relaxed again in the large cell. There is no spin–orbit coupling, dispersion term or vibrational energy. Each run's spin is collinear and fixed. Open shells with no net spin were tried only on dangling bonds in a covalent crystal, or where some moments had turned over by themselves. Holes on separate anions were mostly tried only with parallel spins, so their net spin is undecided.", "known_error": "Against 60 measured levels of pairs, most of them in Si and none a deep one in an oxide, this method's HSE06 missed by 0.09 eV on average and by at most 0.42, so close levels or spins may be in the wrong order, and 14 of the 60 came out metastable or at or beyond a band's edge. Against 18 measured binding energies HSE06 missed by 0.21 eV on average and by at most 0.74, nearly always binding too strongly. Other functionals' values weren't checked against measurements. Levels in wide-gap oxides and nitrides are probably less sure, since they move with the share of exact exchange. The large cell moved about 95% of r²SCAN's levels and bindings by 0.09 eV or less, though it tends to move a layered host's further. Searching 61 defects again, with three times the random moves, found a lower state in HSE06 for 5 of them, by 0.2 to 0.5 eV, and at 7 of 183 stable charges.", "definitions": "The two parts are nearest neighbours of their kinds of site, and an interstitial lies beside its partner or on an atom beside it. A binding energy is the separate parts' energy less the pair's, so it's positive where they attract. At a fixed charge the parts share it in the cheapest way that their counted states allow, which may leave a hole (h⁺) or an electron (e⁻) to the crystal. At a given Fermi level each has its own stable charge, and electrons come and go at that level. A neutral defect is the lowest of its neutral state and its charged ones with their carriers given to the crystal, at the band's edge or self-trapped. Each charge has the lowest sites, shape and spin that were found for it, so a level may join states on unlike sites. Levels are thermodynamic. Stable charges, structures and unlabelled values are HSE06's. A level at or just beyond an edge is of a localised state, and may lie inside the real gap, above all where HSE06's is too narrow. Another functional's values are for the same charges, from its own valence band, and may lie outside its own gap. They're left out where no such state was obtained in it, or its lowest isn't counted. A state isn't counted if a carrier has over 30% of its weight spread on the far half of the atoms, so shallow, hydrogen-like levels are missing, and such a donor or acceptor shows as charged across the gap. Nor is one in which the host breaks down at an extreme charge, by joining its anions with more holes than the parts bring or by further atoms leaving their sites, though most that have a milder charge's shape do count, as do most pairs with v_O at +2. Such states weren't searched in full. A state's energy is its cell's less the perfect cell's, with its electrons exchanged at the valence band's top and no reservoir for its atoms. Its nearest atoms are in Å from its middle. An atom's moment is the spin in its share of the cell, which can be a neighbour's dangling bond's. A small v is a vacancy.", "notes_with_values_in_HSE06_unless_they_name_another_method": [], "band_gap_eV": {"HSE06": 1.14, "r2SCAN": 0.77}, "binding_energies": {"at_fixed_charge": [{"reaction": "Sn_Si(0) + O_i(0) → Sn_Si–O_i(0)", "binding_eV": {"HSE06": -0.13, "r2SCAN": -0.12, "r2SCAN_in_the_large_cell": -0.12}}], "by_fermi_level_in_HSE06": [{"fermi_level": "the valence band's top", "reaction": "Sn_Si(0) + O_i(0) → Sn_Si–O_i(0)", "binding_eV": {"HSE06": -0.13}}, {"fermi_level": "mid-gap", "reaction": "Sn_Si(0) + O_i(0) → Sn_Si–O_i(0)", "binding_eV": {"HSE06": -0.13}}, {"fermi_level": "the conduction band's bottom", "reaction": "Sn_Si(0) + O_i(0) → Sn_Si–O_i(0)", "binding_eV": {"HSE06": -0.13}}], "between_neutral_defects_in_HSE06": {"binding_eV": {"HSE06": -0.13}, "with_their_carriers_in_the_crystal": []}}, "stable_charges_in_HSE06": [0], "charge_transition_levels": [], "parts_alone": {"Sn_Si": {"stable_charges_in_HSE06": [0], "charge_transition_levels": []}, "O_i": {"stable_charges_in_HSE06": [0], "charge_transition_levels": []}}, "states": [{"method": "HSE06, with r²SCAN's change to the finer mesh in its energy", "charge": 2, "stable_for_fermi_levels_eV": null, "net_spin_μB": 0, "structure": "One O lies between the sites, with 3 Si at 1.73 to 1.83 Å. One Sn lies on a 4-fold site of Si, with 5 Si at 2.54 to 3.20 Å. Those two atoms are 3.91 Å apart. Of the host's other atoms, these have drawn apart: Si–Si from 2.36 to 3.17 Å.", "energy_eV": {"HSE06": -5957.419}, "of_which_Kumagai_Oba_correction_eV": 0.528}, {"method": "HSE06, with r²SCAN's change to the finer mesh in its energy", "charge": 0, "stable_for_fermi_levels_eV": [0.0, 1.14], "net_spin_μB": 0, "structure": "One O lies between the sites, with 2 Si at 1.62 Å. One Sn lies on a 4-fold site of Si, with 4 Si at 2.51 to 2.53 Å. Those two atoms are 3.41 Å apart. Of the host's other atoms, these have drawn apart: Si–Si from 2.36 to 3.16 Å.", "energy_eV": {"HSE06": -5958.567}, "of_which_Kumagai_Oba_correction_eV": 0, "nearest_atoms": ["O 0.52 1.14 1.16", "Sn -0.52 -1.14 -1.16", "Si 1.23 0.14 0.11", "Si -0.72 1.89 1.88", "Si 0.96 -2.58 -2.60", "Si -1.98 0.38 -2.56", "Si -1.98 -2.54 0.36", "Si 0.78 3.15 3.13", "Si 2.36 -1.22 1.60", "Si 2.36 1.63 -1.24", "Si -1.96 0.29 3.04", "Si -1.95 3.06 0.27"]}], "search": {"charges_tried": [-2, -1, 0, 1, 2], "r2SCAN_relaxations_in_the_small_cell": 344, "r2SCAN_relaxations_in_the_main_cell": 20, "HSE06_relaxations": 2}, "host_crystal": {"lattice": "relaxed in r²SCAN", "primitive_cell_Å": ["0.0000 2.7221 -2.7221", "-2.7221 -2.7221 0.0000", "0.0000 2.7221 2.7221"], "atoms_Å": ["Si -2.0415 0.6805 -2.0416", "Si -0.6805 2.0416 2.0416"], "static_permittivity_in_r2SCAN_xx_yy_zz": [11.7, 11.7, 11.7], "supercells": {"small": {"atoms": 64, "nearest_image_Å": 10.9}, "main": {"atoms": 216, "nearest_image_Å": 16.3, "matrix": [[-3, -6, -3], [-3, 0, 3], [-3, 0, -3]], "k_point": [0.23, -0.23, -0.25]}, "large": {"atoms": 512, "nearest_image_Å": 21.8}}}, "run_times": ["search of many r²SCAN relaxations, four at a time, in the small cell, 9 runs (64 to 65 atoms): 481 to 1,393 s each on 16 vCPUs (AMD EPYC).", "r²SCAN relaxation, in the main cell, 21 runs: 70 to 729 s each on 8 vCPUs (AMD EPYC, Intel Xeon).", "HSE06 band edges, in the primitive cell (2 atoms): 7 s on 32 vCPUs (AMD EPYC).", "r²SCAN band edges, in the primitive cell, 2 runs (2 atoms): 6 to 14 s each on 32 vCPUs (AMD EPYC).", "HSE06 relaxation, in the main cell, 3 runs: 7 to 10 s each on one H100.", "r²SCAN single point, in the main cell on 2×2×2 k-points, 10 runs: 87 to 274 s each on 16 vCPUs (AMD EPYC).", "r²SCAN single point, in the main cell, 2 runs: 72 to 93 s each on 8 vCPUs (AMD EPYC).", "r²SCAN relaxation, in the large cell: 113 s on 32 vCPUs (AMD EPYC).", "r²SCAN relaxation, in the large cell: 9 s on one H100."]}